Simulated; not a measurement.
{"formula": "V8N", "space_group": "P4_2/mnm", "property": "lattice thermal conductivity", "of": {"temperature_K": 300}, "method": {"name": "the phonons' Boltzmann equation with three-phonon, four-phonon and isotope scattering but none by electrons, and wave-like tunnelling between branches, on forces from r²SCAN", "program": "The DFT code, phono3py 4.13 and FourPhonon 1.3, with our own scripts for the force constants", "known_error": "In our test on six metals, against the lattice's part in published calculations that have the electrons' scattering, three came within 15% and three were about 2 to 4 times too high, and four carbides and nitrides that we checked for their high values were 4 to 9 times too high."}, "notes": ["The conductivity is a mean over directions, for the perfect lattice as it is at 0 K, whether or not that survives to this temperature.", "The force constants were fitted to the forces in 66 randomly displaced supercells, without the long-range forces of Born charges, which need a gap.", "In r²SCAN the crystal has no gap, or one of under 0.1 eV. Heat that electrons carry, which is most of a good metal's, is left out, and so is their scattering of phonons. In our test, InAs, InSb and black phosphorus, whose calculated gaps are under 0.1 eV, came within 13% of their measured conductivities. Cu, TiC and θ-TaN came within 15% of the lattice's part in published calculations that have that scattering, but W was 4 times as high. Al was about 2 to 3.5 times as high as published even without it. TiN, HfN, TaC and NbC, which were checked for their high values, were 4 to 9 times as high as published lattice parts.", "The strongest bonds set the cubic forces' share, which says little of a loosely held atom.", "The carriers' medians are weighted by the heat that each mode carries, and that of the free path needn't be the product of the other two. These medians follow whichever modes still carry the heat, so more scattering can raise them.", "The carriers' speed along a direction is only its part that way, and the figures that name no direction are of the mean.", "Branches are counted from the lowest at each wavevector.", "The phonons' mesh has 375 wavevectors, and a listed mode's share of the heat is that of all its equivalent wavevectors together. The modes nearest Γ also stand for the longer waves that the mesh misses, so their shares, and those of the lowest frequencies, depend on the mesh.", "Tunnelling between branches is in the conductivity, and is left out of the shares of the heat and of the medians.", "The grains' walls are taken to scatter every phonon. The values by axis within one grain have the bulk crystal's tunnelling.", "An element's sites are numbered in the order in which the structure lists them.", "The heat capacity and the diffusivity too are the vibrations' alone.", "The supercells' electrons are smeared by 0.2 eV, which weakens any anomaly that comes from the Fermi surface.", "Wavevectors q are in the reciprocal axes of the conventional cell."], "caution": "Some of these results are doubtful; see the notes after them.", "structure": {"cell": {"a": 8.678, "c": 2.959}, "sites": [["V", "4f", 0.1569, 0.1569, 0], ["V", "4f", 0.3877, 0.3877, 0], ["V", "8i", 0.1149, 0.6268, 0], ["N", "2a", 0, 0, 0]], "relaxed_in": "r²SCAN", "starting_structure": "a calculated one from the Materials Project"}, "values": {"conductivity_W_per_m_K": 42, "conductivity_by_axis_W_per_m_K": {"a": 30, "b": 30, "c": 66}, "isotopically_pure_conductivity_W_per_m_K": 42, "conductivity_in_100_nm_grains_W_per_m_K": 24, "conductivity_by_axis_within_one_100_nm_grain_W_per_m_K": {"a": 17, "b": 17, "c": 39}, "frequency_below_which_heat_is_carried_in_100_nm_grains_cm-1": {"50%": 158, "90%": 239}, "percent_of_heat_by_the_lowest_three_branches_in_100_nm_grains": 30, "lattice_thermal_diffusivity_mm2_per_s": 15, "isochoric_heat_capacity_MJ_per_m3_K": 2.86, "heat_carriers": {"median_free_path_nm": 57, "median_speed_km_per_s": 3.0, "median_lifetime_ps": 22, "percent_of_heat_capacity_that_carries_half_the_heat": 6.1}, "heat_carriers_along_the_best_direction": {"median_speed_km_per_s": 2.0, "median_lifetime_ps": 21, "percent_of_heat_capacity_that_carries_half_the_heat": 5.9}, "heat_carriers_along_the_worst_direction": {"median_speed_km_per_s": 2.2, "median_lifetime_ps": 22, "percent_of_heat_capacity_that_carries_half_the_heat": 1.9}, "frequency_below_which_heat_is_carried_cm-1": {"50%": 144, "90%": 225}, "percent_of_heat_by_frequency_cm-1": {"0 to 50": 7, "50 to 100": 22, "100 to 150": 23, "150 to 200": 29, "200 to 250": 14, "250 to 300": 5}, "percent_of_heat_by_branch": {"1": 11, "2": 12, "3": 16, "4": 5, "5": 8, "6": 3, "7 to 54": 44}, "modes_that_carry_the_most_heat": [{"branch": 3, "at": "q = (1/5, 0, 0)", "equivalent_wavevectors": 4, "frequency_cm-1": 54, "speed_km_per_s": 6.9, "lifetime_ps": 70, "percent_of_heat": 3.0}, {"branch": 3, "at": "q = (1/5, 0, 1/15)", "equivalent_wavevectors": 8, "frequency_cm-1": 73, "speed_km_per_s": 6.6, "lifetime_ps": 41, "percent_of_heat": 2.6}, {"branch": 3, "at": "q = (0, 0, 1/15)", "equivalent_wavevectors": 2, "frequency_cm-1": 55, "speed_km_per_s": 7.3, "lifetime_ps": 89, "percent_of_heat": 2.0}, {"branch": 2, "at": "q = (1/5, 0, 1/15)", "equivalent_wavevectors": 8, "frequency_cm-1": 40, "speed_km_per_s": 3.8, "lifetime_ps": 64, "percent_of_heat": 1.4}, {"branch": 3, "at": "q = (1/5, 1/5, 1/15)", "equivalent_wavevectors": 8, "frequency_cm-1": 89, "speed_km_per_s": 6.1, "lifetime_ps": 27, "percent_of_heat": 1.3}, {"branch": 3, "at": "q = (1/5, 1/5, 0)", "equivalent_wavevectors": 4, "frequency_cm-1": 78, "speed_km_per_s": 6.9, "lifetime_ps": 31, "percent_of_heat": 1.2}, {"branch": 5, "at": "q = (2/5, 0, 1/15)", "equivalent_wavevectors": 8, "frequency_cm-1": 113, "speed_km_per_s": 5.8, "lifetime_ps": 25, "percent_of_heat": 1.0}, {"branch": 5, "at": "q = (1/5, 1/5, 2/15)", "equivalent_wavevectors": 8, "frequency_cm-1": 122, "speed_km_per_s": 5.7, "lifetime_ps": 25, "percent_of_heat": 0.9}], "heat_capacity_weighted_anharmonic_linewidth_percent_of_frequency": 0.26, "cubic_forces_at_classical_thermal_displacements_percent_of_harmonic": 12, "four_phonon_percent_of_heat_carrying_phonons_scattering": 7, "tunnelling_percent_of_conductivity": 1}, "ground_state": {"method": "r²SCAN", "program": "dft", "energy_above_hull_meV_per_atom": 0, "magnetic_order": "none"}, "notes_on_the_results": {"notes": ["Its phonons live so long that scattering by electrons, which is left out, may well dominate. So the conductivity may be several times too high, and fall too fast with temperature.", "The conductivity would be 10% higher without four-phonon scattering, and 9% lower in the relaxation-time approximation.", "Our own correction for the longest sound waves, which phono3py's mesh samples poorly, gives 6% of the conductivity.", "By the fitted force constants, the lowest optical mode at Γ is 111 cm⁻¹, moving the atoms mostly along c, with 94% of its kinetic energy on V (51% on V2 and 39% on V1); and the lowest mode of the waves that double the cell, at X, is 59 cm⁻¹, moving the atoms mostly along c, with 96% of its kinetic energy on V (40% on V3 and 29% on V2).", "A separate calculation of its harmonic spectrum, by frozen waves, found no imaginary mode at its own wavevectors."]}, "run_times": {"this_property": ["Drawing of randomly displaced supercells: 1 s on 4 vCPUs (AMD EPYC).", "r²SCAN single point, 70 runs: from 38 s (54 atoms, 3×3×3 k-mesh) to 3.5 min (90 atoms, 48 k-points) on 16 vCPUs (AMD EPYC), summing to 97 min.", "phono3py and FourPhonon, phonon Boltzmann transport with three-phonon scattering and randomly sampled four-phonon processes, after a fit of force constants to given forces (18 atoms, 375 three-phonon q-points): 3.0 min on 16 vCPUs (Intel Xeon).", "Together these used 27 vCPU-hours."]}}